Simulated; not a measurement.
{"formula": "PuSe2I2", "space_group": "P-1", "property": "orbital make-up of the electronic states", "method": {"name": "r²SCAN+rVV10, with Löwdin's projections of the states", "program": "our DFT code", "known_error": "In our tests on 61 crystals, our DFT code and VASP agreed within 0.05 eV on a centre and 1 point on a share nine times in ten, but another choice of orbitals often changes a share by 10 to 60% of itself, and typically moves a centre by 0.1 eV, or by 0.3 for an early metal's d and 0.7 for a metal's p."}, "notes": ["Our DFT code projects the states on free atoms' orbitals, made orthogonal by Löwdin's method, and our own script averages over energy, so counts and shares are approximate.", "A shell's centre is the mean energy of the middle 80% of its filled states, over all its element's atoms, and its marks are the means around their 10% and 90% points. Its count includes its share of the bonds, so a formally empty shell has one too.", "Energies are from the valence-band top, and states are counted down to −12 eV, or −17 for Pu 6d, Se 4p and I 5p. A shell may have gaps between its marks, so its centre is a mean and needn't be a level. Weight in a distant band can pull a mark far out, and the centre too.", "In reality the 5f states of Pu are much changed by spin–orbit coupling and by correlation, which are left out, so their figures are only a rough guide.", "The shares of the highest filled and the lowest empty state are means over any states that are degenerate with them. Those within 0.3 eV can differ, since a flatter band nearby can outweigh that state.", "The rest of the states lies in shells that aren't named, such as most elements' outer s, or in no orbital, as between the atoms. Most metals' empty p shells aren't projected on, so their neighbours' counts and shares take in part of that weight.", "The d shell of Pu is wide enough to take in part of the neighbours' states, so its weight in the filled states can be too high.", "These states are calculated without spin–orbit coupling, which would split I 5p and Se 4p.", "The remaining notes are on the crystal's structure and ground state.", "A partly filled 5f shell has several states in r²SCAN, and a calculation can end in one that is up to 0.1 eV per atom above the lowest, with another gap and another ranking of the magnetic orders.", "r²SCAN puts the filled 5f levels of plutonium too high and the empty ones too low, so the real gap may be much wider than r²SCAN's, as it was by 1.5 to 2 eV in our tests of three dioxides.", "r²SCAN+rVV10 can choose the wrong magnetic order, or give one to a crystal that really has none."], "caution": "The crystal's structure or ground state is in some doubt; see the notes after the results.", "structure": {"cell": {"a": 7.63, "b": 7.654, "c": 7.866, "alpha": 86.72, "beta": 64.16, "gamma": 59.87}, "sites": [["Pu", "2i", 0.1483, 0.1409, 0.4975], ["Se", "2i", 0.1666, 0.9371, 0.1832], ["Se", "2i", 0.1873, 0.7671, 0.6314], ["I", "2i", 0.2833, 0.424, 0.2447], ["I", "2i", 0.3316, 0.2013, 0.7574]], "relaxed_in": "r²SCAN+rVV10", "starting_structure": "a calculated one from the Open Quantum Materials Database"}, "values": {"filled_shells": {"Pu 6d": {"electrons_per_atom": 2.4, "centre_eV": null, "lower_mark_eV": null, "upper_mark_eV": -0.9}, "Pu 5f": {"electrons_per_atom": 5.2, "centre_eV": -1.27, "lower_mark_eV": -2.2, "upper_mark_eV": -0.4}, "Se 4p": {"electrons_per_atom": 4.1, "centre_eV": -2.4, "lower_mark_eV": -4.5, "upper_mark_eV": -0.4}, "I 5p": {"electrons_per_atom": 5.1, "centre_eV": -1.85, "lower_mark_eV": -3.2, "upper_mark_eV": -0.7}}, "shares_within_0.3_eV_of_the_valence_band_top_percent": {"Se 4p": 46, "Pu 5f": 30, "I 5p": 20, "Pu 6d": 4, "the rest": 2}, "shares_within_0.3_eV_of_the_conduction_band_bottom_percent": {"Pu 5f": 81, "Se 4p": 7, "I 5p": 7, "Pu 6d": 3, "the rest": 1}, "shares_of_the_highest_filled_state_percent": {"Se 4p": 65, "I 5p": 17, "Pu 5f": 14, "Pu 6d": 3, "the rest": 1}, "shares_of_the_lowest_empty_state_percent": {"Pu 5f": 97, "I 5p": 1, "Pu 6d": 1, "Se 4p": 1, "the rest": 1}}, "ground_state": {"method": "r²SCAN+rVV10", "program": "our DFT code", "energy_above_hull_meV_per_atom": 14, "magnetic_order": "antiferromagnetic"}, "notes_on_the_results": {"notes": ["Part of Pu 6d lies far down, among the s bands, which pull its lower mark down to −12.5 eV, and can pull its centre too, which comes out at −4.16 eV, so neither is given as a value.", "The remaining notes are on the crystal's structure and ground state.", "The ground state's moments on plutonium are the spins alone, without the orbital moments that spin–orbit coupling brings. The real moments on plutonium, and their order, may be quite different, or they may vanish.", "The ground state's band edges weren't searched for again with spin–orbit coupling, so its gap with that may be too wide."]}, "run_times": {"this_property": ["Our DFT code, r²SCAN+rVV10 single point with density of states (20 atoms, 75 k-points, 324-point k-mesh for the density of states, spin-polarised): 8.5 min on 16 vCPUs (Intel Xeon)."]}}